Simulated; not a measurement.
{"step": "C• + H₂ → C–H + H", "site": "a dangling bond on C, backed by three Si", "place": "0.8 Å into the 4H-SiC from interface 1, 4H-SiC(11-20) under SiO₂", "stack": "SiO₂ on 4H-SiC(11-20)", "series": ["the step X• + H₂ → X–H + H (X is the site's own atom), at the dangling bonds in a stack of SiO₂ on 4H-SiC(11-20)"], "model": "The clean cell has 247 atoms and is 10.7 × 10.1 Å in the plane. It repeats 15 Å of 4H-SiC and 11 Å of amorphous SiO₂, with no vacuum. In the plane the 4H-SiC has r²SCAN's lattice constant (a = 3.078 Å). The film is one small, fully bonded network of about 2.2 g/cm³, which stands in for the glass. Interface 1 has seven Si–O, four C–Si and three C–O bonds to the film. Interface 2 has seven Si–O, five C–Si and two C–O bonds to the film. The cell is one of 48 networks that were annealed by switching bonds under a model of springs, with four H atoms on chosen sorts of site. The learned potential PET-MAD relaxed the lowest, and r²SCAN chose among eight for a low energy, a clean gap, a small field in the channel and a usual density. The cell was aged until 47 anneals and pushes with PET-MAD proposed nothing that r²SCAN put 0.01 eV lower. r²SCAN then relaxed its atoms and its period. A real interface has many local structures, and this is only one.", "method": "Plane-wave PAW DFT in our DFT code, with waves that fade out about a cutoff of 510 eV and end at 561, the one k-point (¼, ¼, ¼) and 0.01 eV of Gaussian smearing. A model of springs sketched routes for this step, with its possible partners and the sides from which they meet. PET-MAD and another learned potential followed those, and proposed 3 routes. The meta-GGA r²SCAN took a single point at each one's top, and relaxed the ends of the lowest 2, with all atoms free in a fixed lattice. It ran a climbing-image nudged elastic band of five inner images on 1 of them. The screened hybrid HSE06 then relaxed that route's ends and band again. The values in the double range-separated hybrid HISS and the long-range corrected hybrid LC-ωPBE are single points on HSE06's structures. The values in r²SCAN+rVV10 and the GGA RPBE are single points on r²SCAN's structures. The periodic images of each stage's fitted dipole are removed by this study's own model of layered dielectrics. Every functional's start, top and end were solved with a search for lower electronic states. This is one step at one site of one model, and another mechanism can be lower. The energies have no vibrations, tunnelling or temperature.", "known_errors": "Against 10 measured activation energies of H₂'s reaction with dangling bonds and of the H's loss, with zero-point terms, HSE06 was 0.35 eV off on average (16% of their size). That missed our marks, but beat predicting no change between like cases. The others' mean misses were: HISS 0.36 eV (17%), r²SCAN 0.39 eV (18%). At the Si and Ge of a channel, its barriers counted from H₂ in the gas were on average 0.33 eV too low (21%), and its energies to free an H atom 0.48 eV too high (18%). Some of the measured barriers count from H₂ dissolved in the oxide, which could move that first error by 0.1 eV (6%) either way. Those are all in Si, SiGe, SiC or SiO₂, and no other material's, passivant's or step's energy was checked. In 162 cases drawn at random, a wider search from another seed found a top over 0.1 eV lower in r²SCAN for 11, by up to 1.05 eV (65% of its barrier). In 124 cases, VASP's r²SCAN barrier on the same structures differed by 0.01 eV on average (0.9%). A site alone was relaxed once from the clean stack's structure, with no search for lower forms. ", "conventions": "The reaction energy is the end's less the start's. Each is this route's own local minimum, with the reactants or the products side by side, and their lowest form can lie well under it. Atoms keep their numbers in the clean stack, but for added ones and the site's own H, which follow those, and z runs across the layers. Each near atom is given in one periodic image, so a bond may cross the cell's edge. An IAO charge is an atom's charge in our DFT code's intrinsic atomic orbitals.", "bonds_in_HSE06": {"broken": ["H248–H249"], "formed": ["C160–H248"]}, "barrier_eV": {"HSE06": 0.33, "HISS": 0.44, "LC-ωPBE": 0.42, "r²SCAN": 0.35, "r²SCAN+rVV10": 0.34, "RPBE": 0.31}, "reverse_barrier_eV": {"HSE06": 0.47, "HISS": 0.57, "LC-ωPBE": 0.63, "r²SCAN": 0.36, "r²SCAN+rVV10": 0.37, "RPBE": 0.35}, "reaction_energy_eV": {"HSE06": -0.14, "HISS": -0.13, "LC-ωPBE": -0.21, "r²SCAN": -0.01, "r²SCAN+rVV10": -0.03, "RPBE": -0.04}, "eV over the neutral dangling bond alone and H₂ in the gas": {"start": {"HSE06": 0.27, "HISS": 0.21, "LC-ωPBE": 0.26, "r²SCAN": 0.21, "r²SCAN+rVV10": 0.11, "RPBE": 0.57}, "top": {"HSE06": 0.6, "HISS": 0.65, "LC-ωPBE": 0.68, "r²SCAN": 0.56, "r²SCAN+rVV10": 0.45, "RPBE": 0.89}, "end": {"HSE06": 0.13, "HISS": 0.08, "LC-ωPBE": 0.05, "r²SCAN": 0.2, "r²SCAN+rVV10": 0.07, "RPBE": 0.54}}, "eV over the neutral passivated site alone and a free H atom": {"start": {"HSE06": 0.21, "HISS": 0.18, "LC-ωPBE": 0.28, "r²SCAN": -0.04, "r²SCAN+rVV10": -0.11, "RPBE": 0.23}, "top": {"HSE06": 0.54, "HISS": 0.62, "LC-ωPBE": 0.71, "r²SCAN": 0.3, "r²SCAN+rVV10": 0.23, "RPBE": 0.54}, "end": {"HSE06": 0.07, "HISS": 0.05, "LC-ωPBE": 0.07, "r²SCAN": -0.06, "r²SCAN+rVV10": -0.14, "RPBE": 0.19}}, "reaction_energy_between_the_separated_parts_eV": {"HSE06": 0.06, "HISS": 0.03, "LC-ωPBE": -0.02, "r²SCAN": 0.26, "r²SCAN+rVV10": 0.21, "RPBE": 0.34}, "agreement_of_the_functionals": {"spread_of_the_barrier": "0.13 eV, or 39% of HSE06's barrier", "all_give_the_reaction_energy_one_sign": true}, "paths": {"HSE06": {"distance_along_it_angstrom": [0.0, 0.71, 1.4, 2.12, 2.96, 3.63, 4.5], "uncorrected_energy_eV": [0.0, 0.08, 0.33, 0.01, -0.05, -0.11, -0.14], "lengths_angstrom": {"C160–H248": [2.57, 2.03, 1.37, 1.1, 1.1, 1.1, 1.1], "H248–H249": [0.74, 0.75, 0.9, 1.81, 2.34, 2.87, 3.59]}}, "r²SCAN": {"distance_along_it_angstrom": [0.0, 0.74, 1.37, 2.04, 2.91, 3.65, 4.48], "uncorrected_energy_eV": [0.0, 0.09, 0.35, 0.1, 0.06, 0.01, -0.01], "lengths_angstrom": {"C160–H248": [2.55, 1.98, 1.36, 1.1, 1.1, 1.1, 1.1], "H248–H249": [0.74, 0.75, 0.92, 1.76, 2.34, 2.89, 3.61]}}}, "hydrogen's_vibrations_in_r²SCAN": {"moving_atoms_with_all_others_held": ["H248", "H249"], "harmonic_modes_per_cm": {"start": [281, 319, 364, 413, 539, 4420], "top": ["1080i", 414, 489, 1000, 1029, 1526], "end": [151, 259, 303, 919, 959, 2927], "H₂ in the gas": [4437]}, "zero_point_energy_to_add_eV": {"barrier": {"H": -0.116, "D": -0.082}, "top_over_H₂_in_the_gas": {"H": 0.0, "D": 0.0}, "reverse_barrier": {"H": -0.066, "D": -0.047}, "reaction_energy": {"H": -0.051, "D": -0.036}}}, "rates": {"about": "Estimates as (kT/h) exp(−barrier/kT), with any zero-point term above, and with no entropy or tunnelling. They are for atoms that already lie as at that end, so the supply of a reactant isn't in them. A barrier under 0.15 eV has none, nor has a path with no top between its ends, or an end that is held or that lies over a dip. The isotope ratio is from the harmonic partition functions of the modes above. An error of 0.1 eV is a factor of 18 at 125 °C, and of 6 at 400 °C.", "forward at 125 °C": {"log10_per_second": {"HSE06": 10.2, "HISS": 8.8, "LC-ωPBE": 9.1, "r²SCAN": 10.0, "r²SCAN+rVV10": 10.1, "RPBE": 10.5}, "spread_in_decades": 1.7, "rate_over_that_with_D_for_every_moving_H": 4.4}, "forward at 400 °C": {"log10_per_second": {"HSE06": 11.5, "HISS": 10.7, "LC-ωPBE": 10.9, "r²SCAN": 11.4, "r²SCAN+rVV10": 11.5, "RPBE": 11.7}, "spread_in_decades": 1.0, "rate_over_that_with_D_for_every_moving_H": 2.8}, "reverse at 125 °C": {"log10_per_second": {"HSE06": 7.8, "HISS": 6.5, "LC-ωPBE": 5.8, "r²SCAN": 9.2, "r²SCAN+rVV10": 9.1, "RPBE": 9.3}, "spread_in_decades": 3.5, "rate_over_that_with_D_for_every_moving_H": 2.6}, "reverse at 400 °C": {"log10_per_second": {"HSE06": 10.1, "HISS": 9.4, "LC-ωPBE": 8.9, "r²SCAN": 10.9, "r²SCAN+rVV10": 10.9, "RPBE": 11.0}, "spread_in_decades": 2.1, "rate_over_that_with_D_for_every_moving_H": 2.0}}, "electrons_in_HSE06": {"gap of 4H-SiC, eV": 3.13, "start": {"iao_charges": {"H248": 0.01, "H249": 0.0, "C160": -0.86}, "hirshfeld_spins": {"C160": 0.59}, "localised orbitals over the valence edge of 4H-SiC": [{"eV": 2.43, "spin": "down", "filling": 0.0, "largest_shares": {"C160": 0.52}}]}, "top": {"iao_charges": {"H248": 0.08, "H249": 0.04, "C160": -0.95}, "hirshfeld_spins": {"C160": 0.33, "H249": 0.33, "H248": 0.08}, "localised orbitals over the valence edge of 4H-SiC": [{"eV": 0.17, "spin": "up", "filling": 1.0, "largest_shares": {"C160": 0.29, "H249": 0.27, "H248": 0.09, "C128": 0.05}}, {"eV": 2.91, "spin": "down", "filling": 0.0, "largest_shares": {"H249": 0.32, "C160": 0.28, "H248": 0.09}}]}, "end": {"iao_charges": {"H248": 0.22, "H249": 0.0, "C160": -1.04}, "hirshfeld_spins": {"H249": 0.83}}}, "ends_in_HSE06": {"start": [{"atom": "H248", "bonds_angstrom": {"H249": 0.742}}, {"atom": "H249", "bonds_angstrom": {"H248": 0.742}}, {"atom": "C160", "bonds_angstrom": {"Si147": 1.812, "Si143": 1.824, "Si159": 1.831}, "bond_angles_degrees": [113.7, 114.6, 118.3]}], "end": [{"atom": "H248", "bonds_angstrom": {"C160": 1.096}}, {"atom": "H249", "bonds_angstrom": {}}, {"atom": "C160", "bonds_angstrom": {"H248": 1.096, "Si147": 1.833, "Si159": 1.857, "Si143": 1.858}, "bond_angles_degrees": [106.0, 108.3, 109.0, 110.0, 110.1, 113.2]}]}, "near_atoms_in_HSE06_angstrom": {"start": {"H249": [0.45, -0.22, 0.45], "H248": [-0.1, 0.16, 0.12], "C160": [0.57, -0.52, -2.27], "O243": [-2.28, -0.55, -0.76], "O197": [-0.04, 2.43, -0.61], "O238": [0.12, -1.24, 2.49], "O198": [2.74, -0.56, -0.72], "O210": [1.21, 2.17, 1.77], "Si147": [2.22, 0.2, -2.07], "O236": [-1.55, -2.52, 0.86], "Si189": [1.2, 2.88, 0.36], "Si159": [0.53, -2.33, -2.06], "O230": [1.22, -3.09, -0.73], "Si157": [0.49, 2.79, -2.14], "Si143": [-0.41, 0.22, -3.62], "C148": [2.23, 2.1, -1.98], "C152": [-1.22, -2.86, -2.07], "O219": [-2.63, -0.98, 2.59], "O206": [-3.01, 2.75, -0.72], "C144": [-0.4, 2.11, -3.59], "C142": [-2.18, -0.39, -3.6], "O203": [-0.71, 2.5, 3.58], "C134": [3.19, -0.4, -3.57], "C140": [1.48, -2.92, -3.59], "C128": [0.52, -0.4, -5.14]}, "top, those over 0.1 Å from the start": {"H249": [0.0, 0.0, 0.0], "H248": [0.13, -0.15, -0.88], "C160": [0.54, -0.49, -2.15], "O238": [0.1, -1.16, 2.43]}, "end, those over 0.1 Å from the start": {"H249": [-2.0, 1.42, 1.36], "H248": [0.01, -0.09, -1.21], "C160": [0.5, -0.47, -2.11], "O238": [0.1, -1.15, 2.41]}}, "run_times": ["r²SCAN relaxation in our DFT code (247 atoms): 31 s on 16 vCPUs (AMD EPYC).", "r²SCAN single point with a search for lower states in our DFT code, 5 runs (246 to 248 atoms): 78 to 429 s each on 16 vCPUs (AMD EPYC, Intel Xeon).", "sketches of the reaction's routes from a model of springs: 5 s on 2 vCPUs (AMD EPYC).", "searches for saddles and their ends with a learned potential, and not DFT (248 atoms): 39 s on one shared H100.", "r²SCAN single point in our DFT code, 3 runs (248 atoms): 39 to 74 s each on 16 vCPUs (AMD EPYC, Intel Xeon, Intel Xeon 6975P-C).", "r²SCAN relaxation of a reaction's end in our DFT code, 5 runs (246 to 248 atoms): 82 to 448 s each on 16 vCPUs (AMD EPYC, AMD EPYC 9R45, Intel Xeon).", "search of the reaction's routes with the learned potential PET-MAD (248 atoms): 754 s on 16 vCPUs (Intel Xeon).", "r²SCAN elastic band in our DFT code (248 atoms): 2,470 s on 16 vCPUs (Intel Xeon).", "HSE06 relaxation in our DFT code (247 atoms): 183 s on 16 vCPUs (AMD EPYC).", "HSE06 single point with a search for lower states in our DFT code (247 atoms): 29 s on one H200.", "HSE06 relaxation of a reaction's end in our DFT code, 2 runs (248 atoms): 265 to 310 s each on 16 vCPUs (AMD EPYC).", "HSE06 elastic band in our DFT code (248 atoms): 4,824 s on 32 vCPUs (Intel Xeon).", "HSE06 single point with a search for lower states in our DFT code, 4 runs (246 to 248 atoms): 29 to 37 s each on one H100.", "HSE06 relaxation of a reaction's end in our DFT code (246 atoms): 16 s on one H100.", "HISS single point with a search for lower states in our DFT code, 4 runs (246 to 248 atoms): 41 to 55 s each on one H100.", "HISS single point with a search for lower states in our DFT code (247 atoms): 47 s on one H200.", "RPBE single point with a search for lower states in our DFT code, 5 runs (246 to 248 atoms): 61 to 192 s each on 16 vCPUs (AMD EPYC, AMD EPYC 9755, Intel Xeon).", "r²SCAN+rVV10 single point with a search for lower states in our DFT code, 5 runs (246 to 248 atoms): 92 to 260 s each on 16 vCPUs (AMD EPYC, AMD EPYC 9755, Intel Xeon).", "LC-ωPBE single point with a search for lower states in our DFT code, 4 runs (246 to 248 atoms): 52 to 79 s each on one H100.", "LC-ωPBE single point with a search for lower states in our DFT code (247 atoms): 59 s on one H200.", "r²SCAN displacements of hydrogen in our DFT code, 3 runs (248 atoms): 471 to 669 s each on 16 vCPUs (AMD EPYC, Intel Xeon)."]}